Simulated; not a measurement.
{"formula": "LiSr4Ag3", "space_group": "Pmm2", "property": "electric field gradients and quadrupole couplings", "method": {"name": "r²SCAN", "program": "dft", "known_error": "In our tests on 74 crystals, 83 quadrupole couplings of various elements lay typically 10% from the measured ones, and within 25% four times in five, though small ones can be far off."}, "notes": ["The gradients are for atoms at rest. Vzz is the tensor's principal value of largest size. A coupling is the size of eQVzz/h, for the isotope's tabulated quadrupole moment Q (Stone, IAEA, INDC(NDS)-0833, 2021). A site's number counts its element's sites in the structure's order."], "caution": "Some of these results are doubtful; see the notes after them.", "structure": {"cell": {"a": 4.545, "b": 4.758, "c": 12.17}, "sites": [["Li", "1a", 0, 0, 0], ["Sr", "1a", 0, 0, 0.3144], ["Sr", "1b", 0, 0.5, 0.5858], ["Sr", "1c", 0.5, 0, 0.7957], ["Sr", "1d", 0.5, 0.5, 0.0901], ["Ag", "1b", 0, 0.5, 0.879], ["Ag", "1c", 0.5, 0, 0.5153], ["Ag", "1d", 0.5, 0.5, 0.3815]], "relaxed_in": "r²SCAN", "starting_structure": "a calculated one from the Alexandria database"}, "values": {"sites": {"Li": {"Vzz_1e21_V_per_m2": 0.08, "asymmetry": 0.94, "Vzz_axis": "along a", "isotope": "7Li", "quadrupole_coupling_size_MHz": 0.078, "highest_NQR_line_MHz": 0.044}, "Sr1": {"Vzz_1e21_V_per_m2": 2.28, "asymmetry": 0.42, "isotope": "87Sr", "quadrupole_coupling_size_MHz": 16.8, "highest_NQR_line_MHz": 2.76}, "Sr2": {"Vzz_1e21_V_per_m2": 1.89, "asymmetry": 0.59, "isotope": "87Sr", "quadrupole_coupling_size_MHz": 13.9, "highest_NQR_line_MHz": 2.25}, "Sr3": {"Vzz_1e21_V_per_m2": 1.06, "asymmetry": 0.33, "isotope": "87Sr", "quadrupole_coupling_size_MHz": 7.79, "highest_NQR_line_MHz": 1.29}, "Sr4": {"Vzz_1e21_V_per_m2": 0.82, "asymmetry": 0.22, "isotope": "87Sr", "quadrupole_coupling_size_MHz": 6.02, "highest_NQR_line_MHz": 1.0}, "Ag1": {"Vzz_1e21_V_per_m2": 2.55, "asymmetry": 0.32}, "Ag2": {"Vzz_1e21_V_per_m2": -4.61, "asymmetry": 0.9}, "Ag3": {"Vzz_1e21_V_per_m2": 5.18, "asymmetry": 0.57}}}, "ground_state": {"method": "r²SCAN", "program": "dft", "energy_above_hull_meV_per_atom": 9, "magnetic_order": "none"}, "notes_on_the_results": {"notes": ["At Sr1, Sr2, Sr3, Sr4, Ag1, Ag2 and Ag3, a coarser mesh of k-points may change the gradient by up to a quarter, or by 0.04 × 10²¹ V/m² where it is small.", "Where the asymmetry is near 1, Vzz's sign and axis say little."]}, "run_times": {"this_property": ["r²SCAN single point with electric field gradients, 2 runs (8 atoms): 31 s (1,540 k-points) and 33 s (720 k-points) on 16 vCPUs (Intel Xeon)."]}}